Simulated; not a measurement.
{"formula": "Ba2SnAs2", "space_group": "P2_1/c", "property": "band gap under pressure", "method": {"name": "r²SCAN+rVV10, from cells of slightly less and more volume with the shape and atoms relaxed, at 0 K", "program": "dft", "known_error": "In our tests of r²SCAN on nine mostly stiff crystals without moments, the gap's dE/d ln V was on average 1.0 eV from the measured one and its dE/dP 7 meV per GPa, though a soft crystal's error per GPa can be many times that."}, "notes": ["The slopes leave out spin–orbit coupling, which can change them."], "caution": "Some of these results are doubtful; see the notes after them.", "values": {"gap_slope_with_pressure_meV_per_GPa": -8.3, "gap_slope_with_log_volume_eV": 0.3, "least_direct_gap_slope_with_log_volume_eV": 0.42, "hydrostatic_bulk_modulus_GPa": 36.4}, "structure": {"cell": {"a": 8.941, "b": 9.79, "c": 7.849, "beta": 105.09}, "sites": [["Ba", "4e", 0.0084, 0.1351, 0.2575], ["Ba", "4e", 0.4569, 0.6584, 0.0883], ["Sn", "4e", 0.3481, 0.0544, 0.9885], ["As", "4e", 0.2203, 0.6134, 0.6629], ["As", "4e", 0.2428, 0.1144, 0.6567]], "relaxed_in": "r²SCAN+rVV10", "starting_structure": "a calculated one from the Open Quantum Materials Database"}, "ground_state": {"method": "r²SCAN+rVV10", "program": "dft", "energy_above_hull_meV_per_atom": 12, "band_gap_eV": 0.61, "band_gap_with_spin_orbit_eV": 0.61, "magnetic_order": "none"}, "notes_on_the_results": {"notes": ["With 2% less and more volume (steps of 0.02 in ln V), and the shape and atoms relaxed, the pressure changes by +0.76 and −0.69 GPa, which is a bulk modulus of 36.4 GPa. Each 1% of volume changes a by 0.35%, b by 0.35% and c by 0.31%, and the angles too.", "The r²SCAN+rVV10 gap changes by −5 meV when squeezed and by +7 meV when stretched, so dE/d ln V is 0.30 eV and dE/dP is −8.3 meV per GPa.", "The least direct gap changes by −8 meV when squeezed and by +9 meV when stretched, so its dE/d ln V is 0.42 eV and its dE/dP is −11.4 meV per GPa.", "A slope of under 1 eV in the volume is within the method's error, so even its sign is unsure.", "The remaining notes are on the crystal's structure and ground state.", "At its size, the gap in r²SCAN+rVV10 is typically 20 to 40% too narrow, by our tests, and can be under half the real one."]}, "run_times": {"this_property": ["r²SCAN+rVV10 relaxation in a fixed cell, 7 runs (20 atoms, 60 k-points): from 31 s (3 steps) to 72 s (5 steps) on 16 vCPUs (Intel Xeon), summing to 5.8 min.", "r²SCAN+rVV10 single point with band energies, 3 runs (20 atoms, 36 k-points): from 30 s to 43 s (both of those: bands at 60 k-points) on 16 vCPUs (Intel Xeon), summing to 1.7 min.", "Together these used 2.0 vCPU-hours."]}}